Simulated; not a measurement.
{"formula": "B4C", "space_group": "Cm", "property": "the electronic and static permittivities, Born charges and optical vibrations at Γ", "method": {"name": "the dielectric response, starting from the crystal as relaxed in r²SCAN+D4", "program": "our DFT code", "run_in": "r²SCAN+D4", "as_run": ["Our DFT code calculated the response to a field by perturbation theory in r²SCAN, and the vibrations at Γ from displacements in r²SCAN+D4, for the relaxed crystal."], "by_quantity": ["birefringence: r²SCAN, of the electrons alone, at long wavelengths; in size", "electronic permittivity: r²SCAN", "refractive index: r²SCAN, of the electrons alone, at long wavelengths"], "in_general": "Perturbation theory gives the electronic permittivity and, except in most magnets, the Born charges. Where it can't take the ground state's functional, another stands in. Harmonic vibrations give the ions' part. Against measurements, r²SCAN's electronic permittivity was typically 5% off (HSE06's 2%), at worst 31% high or 66% low, and the top frequency 3%. Across 120 crystals, r²SCAN's static permittivity was typically 4% off below 20, and 21% above. Our DFT code gives the electrons' response and force constants. A repeat uses VASP. Our own scripts take slopes where runs give only forces or Berry phases, impose symmetry and sum rules, find the modes, and apply Gonze and Lee's formulas.", "caveats": ["Real boron carbide has mostly B₁₁C icosahedra and C–B–C chains, and is rhombohedral because the C takes different places in different icosahedra. In this ordered monoclinic model it always takes the same."]}, "notes": ["Our DFT code calculated the response to a field by perturbation theory in r²SCAN, and the vibrations at Γ from displacements in r²SCAN+D4, for the relaxed crystal."], "values": {"electronic_permittivity": "6.77 (in r²SCAN)", "static_permittivity": 7.8, "refractive_index": "2.602 (in r²SCAN)", "birefringence": "0.04 (in r²SCAN)", "lowest_optical_vibration_at_Γ_in_cm⁻¹": 391, "highest_vibration_at_Γ_without_the_longitudinal_shift_in_cm⁻¹": 1621, "highest_vibration_at_Γ_with_the_longitudinal_shift_in_cm⁻¹": 1652}, "structure": {"cell": {"a": 8.738, "b": 5.588, "c": 5.042, "beta": 118.88}, "sites": [["B", "2a", 0, 0, 0], ["B", "2a", 0.1853, 0, 0.657], ["B", "2a", 0.3836, 0, 0.6315], ["B", "2a", 0.6941, 0, 0.81], ["B", "4b", 0.0249, 0.1623, 0.3242], ["B", "4b", 0.1326, 0.2564, 0.1192], ["B", "4b", 0.2513, 0.2539, 0.5139], ["B", "4b", 0.3569, 0.1608, 0.3043], ["C", "2a", 0.1965, 0, 0.9946], ["C", "2a", 0.5729, 0, 0.9246], ["C", "2a", 0.8173, 0, 0.7007]], "relaxed_in": "r²SCAN+D4", "starting_structure": "a calculated one from the Materials Project"}, "notes_on_the_results": {"notes": ["Electronic permittivity ε∞, with the ions held: 6.80 along b, and from 6.65 to 6.86 in the plane of a and c, with a mean of 6.77. Well below the gap and above the vibrations, the mean gives a refractive index of 2.602, and the birefringence is 0.040.", "Born charges in e, as means over directions, with their range over an element's sites: B −0.20 to +2.40, C −1.88 to −0.71.", "Static permittivity, with the ions free and the cell held: 8.16 along b, and from 7.26 to 8.00 in the plane of a and c, with a mean of 7.81. Of the 1.04 that the ions add to the mean, 0.25 comes from the vibration at 391 cm⁻¹ (kinetic energy 93% B), 0.24 from that at 426 cm⁻¹ (98% B) and 0.09 from that at 1115 cm⁻¹ (71% B and 29% C). The polar vibrations' mean frequency, weighted by what each adds and taken over inverse squares, is 535 cm⁻¹.", "Optical vibrations at Γ, without the longitudinal shift, run from 391 to 1621 cm⁻¹, and number 42. The lowest one's kinetic energy is 93% B, and the highest one's 64% B and 36% C. With the field that a long polar wave brings, the highest frequency in any direction is 1652 cm⁻¹."]}, "run_times": {"this_calculation": ["Our DFT code, r²SCAN+D4 finite-difference Γ-point phonons with their ground state (15 atoms, 80 k-points): 80 s on 16 vCPUs (Intel Xeon).", "Our DFT code, r²SCAN DFPT permittivity and Born charges with their ground state (15 atoms, 80 k-points, 96-point k-mesh for the field's response in a reduced basis): 35 s on 16 vCPUs (AMD EPYC).", "Together these used 31 vCPU-minutes."]}}